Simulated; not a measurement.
{"formula": "Ti3CuC", "space_group": "Cmcm", "property": "orbital make-up of the electronic states", "method": {"name": "r²SCAN, with Löwdin's projections of the states", "program": "our DFT code", "known_error": "In our tests on 61 crystals, our DFT code and VASP agreed within 0.05 eV on a centre and 1 point on a share nine times in ten, but another choice of orbitals often changes a share by 10 to 60% of itself, and typically moves a centre by 0.1 eV, or by 0.3 for an early metal's d and 0.7 for a metal's p."}, "notes": ["Our DFT code projects the states on free atoms' orbitals, made orthogonal by Löwdin's method, and our own script averages over energy, so counts and shares are approximate.", "A shell's centre is the mean energy of the middle 80% of its filled states, over all its element's atoms, and its marks are the means around their 10% and 90% points. Its count includes its share of the bonds, so a formally empty shell has one too.", "Energies are from the Fermi level, and states are counted down to −12 eV, or −17 for Ti 3d and C 2p. A shell may have gaps between its marks, so its centre is a mean and needn't be a level. Weight in a distant band can pull a mark far out, and the centre too.", "Densities of states are of both spins, and are converged to about 5%, except beside narrow peaks and in dips. Those at the Fermi level are averaged over about 0.1 eV, so beside a steep edge they take in its tail.", "The rest of the states lies in shells that aren't named, such as most elements' outer s, or in no orbital, as between the atoms. Most metals' empty p shells aren't projected on, so their neighbours' counts and shares take in part of that weight."], "values": {"filled_shells": {"Ti 3d": {"electrons_per_atom": 2.9, "centre_eV": -1.83, "lower_mark_eV": -4.9, "upper_mark_eV": -0.3}, "Cu 3d": {"electrons_per_atom": 9.6, "centre_eV": -3.58, "lower_mark_eV": -4.0, "upper_mark_eV": -2.9}, "C 2p": {"electrons_per_atom": 3.4, "centre_eV": -3.4, "lower_mark_eV": -4.8, "upper_mark_eV": -2.0}}, "states_at_the_fermi_level_per_eV_per_atom": 0.57, "mean_states_per_eV_per_atom_in_ranges_from_the_fermi_level": {"−1.5 to 0 eV": 0.86, "−0.3 to 0 eV": 0.57, "0 to 0.3 eV": 0.68, "0 to 1.5 eV": 0.74}, "shares_at_the_fermi_level_percent": {"Ti 3d": 81, "Cu 3d": 5, "C 2p": 2, "the rest": 12}, "states_at_the_fermi_level_per_eV_per_atom_of_its_element": {"Ti 3d": 0.77, "Cu 3d": 0.13, "C 2p": 0.05}}, "structure": {"cell": {"a": 3.086, "b": 10.588, "c": 8.284}, "sites": [["Ti", "4c", 0, 0.053, 0.25], ["Ti", "8f", 0, 0.3721, 0.0541], ["Cu", "4c", 0, 0.7495, 0.25], ["C", "4a", 0, 0, 0]], "relaxed_in": "r²SCAN", "starting_structure": "a calculated one from the Alexandria database"}, "ground_state": {"method": "r²SCAN", "program": "our DFT code", "energy_above_hull_meV_per_atom": 16, "magnetic_order": "none"}, "notes_on_the_results": {"notes": ["Within 1.5 eV of the Fermi level the density of states, per eV and atom and averaged over about 0.1 eV, is highest (1.22) at −0.90 eV. It stays above half of that from −1.38 to −0.23 eV. Within 1.5 eV of the Fermi level it is lowest (0.42) at the lower end of that range."]}, "run_times": {"this_property": ["Our DFT code, r²SCAN single point with density of states (10 atoms, 720 k-points, 3,872-point k-mesh for the density of states): 46 s on 16 vCPUs (AMD EPYC)."]}}